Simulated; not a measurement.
{"formula": "EuHAsO4", "space_group": "P2/c", "property": "relaxed structure and formation energy", "method": {"name": "r²SCAN", "program": "dft", "known_error": "On oxides and halides in our tests, it missed measured formation enthalpies by 0.07 eV per atom and volumes by 1% on average. Its competing phases and elements may have used any of our builds. Put on one zero, their energies agreed within 0.13 meV per atom in nine of ten, but about one magnetic run in fifty ended in another state."}, "notes": ["A learned potential took the relaxation's first steps, and DFT finished it. No distortion of lower symmetry was looked for, except any that an order of spins or orbitals brings, so the crystal may be unstable against one.", "The hull is built from a list of measured and predicted phases of these elements, in the same method. Most of those were relaxed by a learned potential and then loosely by DFT, which in a few left the potential's cell as it was.", "A label such as O1 counts that element's sites, in the structure's order.", "Our list of phases has no other structure of this formula, so none was compared.", "r²SCAN can make the volume of a compound of divalent Eu 5% too small.", "r²SCAN can choose the wrong magnetic order in a metal."], "caution": "Some of these results are doubtful; see the notes after them.", "structure": {"cell": {"a": 4.832, "b": 6.074, "c": 5.891, "beta": 91.55}, "sites": [["Eu", "2e", 0, 0.2441, 0.25], ["H", "2b", 0.5, 0.5, 0], ["As", "2f", 0.5, 0.7864, 0.25], ["O", "4g", 0.26, 0.0808, 0.5936], ["O", "4g", 0.3136, 0.3939, 0.918]], "relaxed_in": "r²SCAN", "before_relaxation": {"source": "a calculated one from the Open Quantum Materials Database", "space_group": "P2/c", "cell": {"a": 4.752, "b": 5.922, "c": 5.687, "beta": 90.64}, "sites": [["Eu", "2e", 0, 0.2507, 0.25], ["H", "2b", 0.5, 0.5, 0], ["As", "2f", 0.5, 0.7944, 0.25], ["O", "4g", 0.2527, 0.0744, 0.5826], ["O", "4g", 0.303, 0.3971, 0.9209]]}}, "values": {"formation_energy_eV_per_atom": -1.96, "energy_above_hull_meV_per_atom": 96, "cohesive_energy_eV_per_atom": 4.64, "band_gap_eV": 0.0, "states_at_fermi_level_per_eV_per_atom": 0.13, "unenhanced_sommerfeld_coefficient_mJ_per_K2_per_mol_of_atoms": 0.31, "density_g_per_cm3": 5.61, "volume_Å3_per_atom": 12.35, "magnetic_order": "ferromagnetic", "kind_of_order_is_decided_in_this_method": false, "net_moment_μB_per_formula_unit": 7.0, "dimensions_of_bonding": 3, "is_polar": false, "nearest_neighbours_Å": {"H–O": 1.2, "As–O": 1.67, "Eu–O": 2.53}, "neighbours": {"Eu": "8 O at 2.53 to 2.83 Å [EuO₈ square antiprism]", "H": "2 O at 1.20 Å (180° apart)", "As": "4 O (2 at 1.67 and 2 at 1.74 Å) [AsO₄ tetrahedron, angles 102 to 122°]", "O1": "1 As at 1.67 Å and 2 Eu at 2.53 and 2.55 Å", "O2": "1 H at 1.20 Å, 1 As at 1.74 Å and 2 Eu at 2.67 and 2.83 Å"}, "lowest_mixture_of_other_formulas": [{"formula": "Eu2As2O7", "space_group": "P1", "share_of_atoms": 0.786, "formation_energy_eV_per_atom": -2.333, "structure_is_by_analogy": true}, {"formula": "H2O", "space_group": "Cmc2_1", "share_of_atoms": 0.214, "formation_energy_eV_per_atom": -1.045, "structure_is_from": "the Materials Project"}], "energy_above_that_mixture_meV_per_atom": 96}, "notes_on_the_results": {"notes": ["The states at the Fermi level are averaged over about 0.1 eV. Its bands overlap so little that this average may be what gives it most of them, so they and the Sommerfeld coefficient are only rough.", "Through its 8 O, Eu shares edges with 4 Eu, and corners with 8 As. Through its 4 O, As shares corners with 8 Eu.", "The formation energy is relative to distorted bcc Eu (antiferromagnetic in r²SCAN), H₂ molecules, black As (not its usual form) and O₂ molecules.", "The magnetic order is undecided, since the lowest states are too close to rank with confidence.", "It has no gap, as the valence and conduction bands overlap, by at least 0.04 eV. r²SCAN puts europium's filled 4f states too high, which often closes a gap, and then makes its magnetic order unreliable. In that functional the crystal's electrons nearly fill whole bands, so the real one may well be a semiconductor."]}, "run_times": {"relaxation_and_ground_state": ["The learned potential PET-OMat, first guess at the structure, which DFT may not use (14 atoms): 7 s on 4 vCPUs (AMD EPYC).", "r²SCAN single point (14 atoms, 54 k-points, spin-polarised): 12 s on 4 vCPUs (Intel Xeon).", "r²SCAN single point, 19 runs (spin-polarised): from 9 s (14 atoms, 180 k-points, light settings) to 49 s (28 atoms, 252 k-points) on 16 vCPUs, summing to 6.1 min.", "r²SCAN relaxation (14 atoms, 210 k-points, spin-polarised, 7 steps): 42 s on 16 vCPUs (Intel Xeon).", "r²SCAN single point with band energies, 2 runs (14 atoms, 504 k-points, spin-polarised): 22 s (bands at 15 k-points) and 52 s (bands at 368 k-points) on 16 vCPUs (Intel Xeon).", "Together these used 2.2 vCPU-hours."]}}